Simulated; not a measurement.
{"formula": "Sc5PSe5", "space_group": "C2/m", "property": "relaxed structure and formation energy", "method": {"name": "r²SCAN", "program": "dft", "known_error": "On compounds other than oxides and halides in our tests, it missed measured formation enthalpies by 0.06 eV per atom and volumes by 1.6% on average. Its competing phases and elements may have used one too. Put on one zero, their energies agreed within 0.13 meV per atom in nine of ten, but about one magnetic run in fifty ended in another state."}, "notes": ["A learned potential took the relaxation's first steps, and DFT finished it. No distortion of lower symmetry was looked for, except any that an order of spins or orbitals brings, so the crystal may be unstable against one.", "The hull is built from a list of measured and predicted phases of these elements, in the same method. Most of those were relaxed by a learned potential and then loosely by DFT, which in a few left the potential's cell as it was.", "In our tests the cohesive energies of 22 transition metals missed by 0.4 eV per atom on average, and a compound carries its elements' errors in proportion.", "The states at the Fermi level are averaged over about 0.1 eV.", "A label such as Sc1 counts that element's sites, in the structure's order.", "The formation energy is relative to hcp Sc (ferromagnetic in r²SCAN, unlike the real metal; the moments lower that metal by about 40 meV per Sc atom), black P (measured enthalpies usually start from red P or else from white P, which lies higher) and trigonal Se.", "Our list of phases has no other structure of this formula, so none was compared."], "structure": {"cell": {"a": 12.124, "b": 5.411, "c": 7.622, "beta": 108.44}, "sites": [["Sc", "2a", 0, 0, 0], ["Sc", "4i", 0.341, 0, 0.6744], ["Sc", "4i", 0.3429, 0, 0.1675], ["P", "2b", 0, 0.5, 0], ["Se", "2d", 0, 0.5, 0.5], ["Se", "4i", 0.1687, 0, 0.8342], ["Se", "4i", 0.1703, 0, 0.3339]], "relaxed_in": "r²SCAN", "before_relaxation": {"source": "a calculated one from the Alexandria database", "space_group": "C2/m", "cell": {"a": 12.115, "b": 5.435, "c": 7.639, "beta": 108.53}, "sites": [["Sc", "2a", 0, 0, 0], ["Sc", "4i", 0.3411, 0, 0.675], ["Sc", "4i", 0.3418, 0, 0.1661], ["P", "2b", 0, 0.5, 0], ["Se", "2d", 0, 0.5, 0.5], ["Se", "4i", 0.1675, 0, 0.8318], ["Se", "4i", 0.1692, 0, 0.3347]]}}, "values": {"formation_energy_eV_per_atom": -1.924, "energy_above_hull_meV_per_atom": 4, "cohesive_energy_eV_per_atom": 5.21, "band_gap_eV": 0.0, "states_at_fermi_level_per_eV_per_atom": 0.34, "unenhanced_sommerfeld_coefficient_mJ_per_K2_per_mol_of_atoms": 0.81, "density_g_per_cm3": 4.56, "volume_Å3_per_atom": 21.56, "magnetic_order": "none", "dimensions_of_bonding": 3, "is_polar": false, "nearest_neighbours_Å": {"Sc–P": 2.61, "Sc–Se": 2.65}, "neighbours": {"Sc1": "2 P at 2.71 Å and 4 Se at 2.72 Å [ScP₂Se₄ octahedron]", "Sc2 and Sc3": "1 P at 2.61 to 2.62 Å and 5 Se at 2.65 to 2.77 Å [ScPSe₅ octahedron]", "P": "6 Sc (2 at 2.61, 2 at 2.62 and 2 at 2.71 Å)", "Se1": "4 Sc (2 at 2.65 and 2 at 2.67 Å)", "Se2 and Se3": "5 Sc at 2.71 to 2.77 Å"}, "shortest_distances_of_other_pairs_Å": {"Sc–Sc": 3.64}, "lowest_mixture_of_other_formulas": [{"formula": "Sc3Se4", "space_group": "C2/m", "share_of_atoms": 0.636, "formation_energy_eV_per_atom": -1.966, "structure_is_by_analogy": true}, {"formula": "Sc2PSe", "space_group": "P6_3/mmc", "share_of_atoms": 0.364, "formation_energy_eV_per_atom": -1.861, "structure_is_by_analogy": true}], "energy_above_that_mixture_meV_per_atom": 4}, "notes_on_the_results": {"notes": ["Through its 2 P and 4 Se, Sc1 shares edges with 10 Sc, and corners with 6 Sc (Sc–P/Se–Sc 179 to 180°). Through its 1 P and 5 Se, Sc2 shares edges with 9 Sc, and corners with 6 Sc (Sc–P/Se–Sc 174 to 180°). Through its 1 P and 5 Se, Sc3 shares edges with 10 Sc, and corners with 4 Sc (Sc–P/Se–Sc 174 to 180°).", "The relaxed crystal is itself among the listed phases, one from Alexandria.", "No lower state came from starting with parallel spins."]}, "run_times": {"relaxation_and_ground_state": ["The learned potential PET-MAD, first guess at the structure, which DFT may not use (11 atoms): 11 s on 4 vCPUs (AMD EPYC).", "r²SCAN single point, 2 runs (11 atoms): 14 s (135 k-points, light settings) and 26 s (36 k-points, spin-polarised) on 4 vCPUs (AMD EPYC).", "r²SCAN single point, 3 runs (11 atoms): from 9 s (135 k-points, spin-polarised, light settings) to 14 s (432 k-points) on 16 vCPUs (AMD EPYC), summing to 35 s.", "r²SCAN relaxation (11 atoms, 200 k-points, 5 steps): 15 s on 16 vCPUs (AMD EPYC).", "r²SCAN single point with band energies (11 atoms, 200 k-points, bands at 282 k-points): 21 s on 16 vCPUs (AMD EPYC).", "Together these used 22 vCPU-minutes."]}}